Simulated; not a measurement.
{"formula": "La2CrAl3", "space_group": "P6_3/mmc", "property": "altermagnetism and spin splitting", "method": {"name": "r²SCAN", "program": "dft", "known_error": "Its classing of a given order agreed with a second analysis for all 137 antiferromagnets in our tests, and r²SCAN overstated the largest splitting by 40% in the one metal that we set against photoemission (Yang et al., arXiv:2405.12575)."}, "notes": ["In the calculated order, spins are opposed in all of the Cr–Cr pairs at 4.58 Å and in none at 5.83 Å. The real crystal's pattern can be another.", "The remaining notes are on the crystal's structure and ground state.", "r²SCAN puts the magnetic metals Cr, Fe and Co too low in energy beside many of their compounds, so one that has been made can seem unstable, most of all where that element is among its competing phases.", "r²SCAN can give a metal moments that are too large, or that the real one lacks, and can choose the wrong order."], "structure": {"cell": {"a": 5.829, "c": 9.16}, "sites": [["La", "4f", "1/3", "2/3", 0.0686], ["Cr", "2a", 0, 0, 0], ["Al", "6h", 0.8334, 0.6668, 0.25]], "relaxed_in": "r²SCAN", "starting_structure": "a calculated one from the Alexandria database"}, "values": {"is_altermagnet": true, "largest_spin_moment_within_a_sphere_μB": 3.64, "wave_type": "g", "mean_splitting_in_the_top_1_eV_of_filled_states_eV": 0.066, "mean_splitting_in_the_bottom_1_eV_of_empty_states_eV": 0.043, "largest_splitting_in_those_filled_states_eV": 0.412, "largest_spin_polarisation_of_a_current_percent": 0, "is_clearly_below_other_sorts_of_order": false, "best_other_order_less_best_altermagnet_meV_per_magnetic_atom": 2.2}, "ground_state": {"method": "r²SCAN", "program": "dft", "energy_above_hull_meV_per_atom": 36, "magnetic_order": "antiferromagnetic"}, "notes_on_the_results": {"notes": ["It is an altermagnet, of g-wave type. No translation or inversion takes one spin's atoms to the other's, but a sixfold screw rotation does. So the two spins' bands are split, with a sign that changes across four surfaces through Γ. Of the orders that were searched, the best that isn't an altermagnet lies within 4 meV per Cr of it, which is too close to rank. That compares the best order of each sort on the structure and k-points of the search's rougher runs, and so leaves out what each gains by relaxing. An order that alternates from cell to cell is no altermagnet. For each of the 3 distinct ways to double the cell, the one that is most like this order was also run, with no atom moved from this order's own relaxed structure. The lowest of those, which alternates across the (001) planes, lies 32 meV per Cr higher. The energy that is given for the best other order counts the lowest of the doubled cells too.", "The splittings leave out spin–orbit coupling, and are between each band and the same band of the other spin at its k-point. A mean splitting is over a mesh of 251 k-points that is skewed to keep off the planes where symmetry allows no splitting. The largest splitting found in the top 1 eV of the filled states is 0.41 eV, between −0.99 and −0.58 eV from the Fermi level, at a point near k = (0.33, 0.04, 0.24). Bands are paired in order of energy, which understates a splitting where they cross. By its symmetry, a current is unpolarised in every direction. Here k is in the reciprocal axes of the conventional cell."]}, "run_times": {"this_property": ["r²SCAN single point with band energies (12 atoms, 486 k-points, bands at 125 k-points, spin-polarised): 30 s on 16 vCPUs (Intel Xeon).", "r²SCAN single point (12 atoms, 192 k-points, spin-polarised): 27 s on 4 vCPUs (Intel Xeon).", "r²SCAN single point, 3 runs (24 atoms, 96 k-points, spin-polarised): 29 to 45 s each on 16 vCPUs (Intel Xeon), summing to 1.9 min.", "Together these used 40 vCPU-minutes."]}}